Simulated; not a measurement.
{"formula": "Sb2Te5", "space_group": "C2/m", "property": "large polarons", "method": {"name": "r²SCAN+rVV10, by Fröhlich's model and Feynman's solution of it, from the band masses, the Born charges and the vibrations at Γ, with the response to a field in r²SCAN", "program": "dft", "known_error": "In our tests on six simple semiconductors and halides, the electrons' coupling lay within 20% of the value that follows from measurements in five (listed by Devreese, arXiv:cond-mat/0004497) and was half of it in CuCl (whose measured phonon we took from memory), and holes, edges of d or f bands and compounds of Pb, Bi or Po weren't tested."}, "notes": ["Spin–orbit coupling is left out. Where an edge is made of the levels of Sb or Te, other than s levels, it can change that carrier's mass severalfold, and the other values change with the mass.", "Masses are in electron masses, at the polar phonons' energy from each band edge, and α is the Fröhlich coupling. The model leaves out short-range forces, which can trap a carrier whatever its α.", "Here k is in the reciprocal vectors of the cell that is given.", "The remaining notes are on the crystal's structure and ground state.", "Without spin–orbit coupling, a narrow gap in r²SCAN+rVV10 of a compound of Sb, Te, Hg or Tl can be too wide as well as too narrow.", "With spin–orbit coupling a gap in r²SCAN+rVV10 is usually too narrow, so it needn't be nearer the real one than the gap without."], "caution": "Some of these results are doubtful; see the notes after them.", "values": {"electron_frohlich_coupling": 0.523, "electron_polaron_binding_meV": 7.3, "electron_polaron_mass_m_e": 0.18, "hole_frohlich_coupling": 0.697, "hole_polaron_binding_meV": 9.9, "hole_polaron_mass_m_e": 0.3, "mean_longitudinal_polar_phonon_meV": 14}, "structure": {"cell": {"a": 15.301, "b": 4.145, "c": 9.238, "beta": 110.61}, "sites": [["Sb", "4i", 0.3756, 0, 0.6731], ["Te", "2a", 0, 0, 0], ["Te", "4i", 0.1339, 0, 0.5429], ["Te", "4i", 0.4239, 0, 0.1633]], "relaxed_in": "r²SCAN+rVV10", "starting_structure": "a calculated one from the Open Quantum Materials Database"}, "ground_state": {"method": "r²SCAN+rVV10", "program": "dft", "energy_above_hull_meV_per_atom": 109, "magnetic_order": "none"}, "notes_on_the_results": {"notes": ["ε∞ is 16.24 and ε₀ is 41.8, and 1/ε∞ − 1/ε₀, as a mean over directions, is 0.0366. The longitudinal polar modes that screen most lie between 10 and 21 meV.", "Electrons, at a point near k = (0.33, 0, 0.33): the conductivity mass is 0.16, and α uses ⟨√m⟩² = 0.19. Summed over the polar modes, α is 0.52, and with a mean phonon of 14 meV the length √(ħ/2mω) is 38.2 Å. The polaron is bound by 7.3 meV, and its mass is 0.18. With the band's anisotropy, the coupling is taken to add to the polaron's mass as α = 0.61 would in a round band. By direction and band, the masses run from about 0.10 to 0.79 or more, so one mass stands for them only roughly.", "Holes, at a point near k = (0.2, 0.01, −0.39): the conductivity mass is 0.26, and α uses ⟨√m⟩² = 0.32. Summed over the polar modes, α is 0.70, and with a mean phonon of 14 meV the length √(ħ/2mω) is 29.1 Å. The polaron is bound by 9.9 meV, and its mass is 0.30. With the band's anisotropy, the coupling is taken to add to the polaron's mass as α = 0.83 would in a round band. By direction and band, the masses run from about 0.13 to 1.4 or more, so one mass stands for them only roughly.", "With so narrow a calculated gap, ε∞ and a light band's mass can be far off, and the polarons' values with them."]}, "run_times": {"this_property": ["r²SCAN+rVV10 finite-difference Γ-point phonons with their ground state (7 atoms, 144 k-points): 77 s on 16 vCPUs (AMD EPYC).", "r²SCAN DFPT permittivity and Born charges with their ground state (7 atoms, 144 k-points, further k-points of its own for the field's response): 2.8 min on 16 vCPUs (AMD EPYC).", "r²SCAN+rVV10 single point with band energies, 2 runs (7 atoms, 96 k-points): 13 s (bands at 197 k-points) and 16 s (bands at 393 k-points) on 16 vCPUs (AMD EPYC).", "r²SCAN+rVV10 single point with band energies, 3 runs (7 atoms, 96 k-points): from 13 s (bands at 1 k-point) to 14 s (bands at 10 k-points) on 4 vCPUs (AMD EPYC), summing to 41 s.", "Together these used 75 vCPU-minutes."]}}